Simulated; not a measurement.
{"formula": "YU3P4", "space_group": "Cmmm", "property": "electric field gradients and quadrupole couplings", "method": {"name": "r²SCAN", "program": "dft", "known_error": "In our tests on 74 crystals, none a known magnet or with a U, 83 quadrupole couplings lay typically 10% from the measured ones, but small ones can be far off, and in four salts with nearly degenerate d orbitals Fe's Mössbauer splittings were mostly 1.6 to 3 times too large."}, "notes": ["The gradients are for atoms at rest. Vzz is the tensor's principal value of largest size. A site's number counts its element's sites in the structure's order.", "Spin–orbit coupling is left out, which can move the gradients at and beside U. In our tests it moved some heavy elements' by next to nothing, and Bi's in Bi₂Se₃ by over half.", "The gradients are those of the magnetic state, whose order, uneven filling of the orbitals or slight distortion can give a site a gradient or an asymmetry that the structure's symmetry forbids. Where it makes a site's atoms differ, the largest is given.", "The remaining notes are on the crystal's structure and ground state.", "A partly filled 5f shell has several states in r²SCAN, and a calculation can end in one that is up to 0.1 eV per atom above the lowest, with another gap and another ranking of the magnetic orders. In our tests, r²SCAN's volumes for metals with moments on uranium ran from 4% too small to 7% too large.", "DFT can miss strong correlation in the 5f bands of uranium, so the real states at the Fermi level may be quite different.", "r²SCAN can give a metal moments that are too large, or that the real one lacks, and can choose the wrong order."], "caution": "Some of these results are doubtful; see the notes after them.", "structure": {"cell": {"a": 8.156, "b": 11.435, "c": 3.963}, "sites": [["Y", "2a", 0, 0, 0], ["U", "2b", 0.5, 0, 0], ["U", "4f", 0.25, 0.25, 0.5], ["P", "4h", 0.2515, 0, 0.5], ["P", "4i", 0, 0.2483, 0]], "relaxed_in": "r²SCAN", "starting_structure": "a calculated one from the Alexandria database"}, "values": {"sites": {"Y": {"Vzz_1e21_V_per_m2": 1.12, "asymmetry": 0.67}, "U1": {"Vzz_1e21_V_per_m2": null}, "U2": {"Vzz_1e21_V_per_m2": null}, "P1": {"Vzz_1e21_V_per_m2": -1.1, "asymmetry": 0.35, "Vzz_axis": "along b (towards a neighbouring U)"}, "P2": {"Vzz_1e21_V_per_m2": -0.81, "asymmetry": 0.65, "Vzz_axis": "along a"}}}, "ground_state": {"method": "r²SCAN", "program": "dft", "energy_above_hull_meV_per_atom": 13, "magnetic_order": "ferromagnetic"}, "notes_on_the_results": {"notes": ["In 10²¹ V/m², Vzz comes out as +5.25 (asymmetry 0.27) at U1 and +4.81 (asymmetry 0.47) at U2. That isn't given as a value, since the f shell may be partly filled, and this calculation can't be relied on for which of its orbitals are filled.", "By Löwdin's projections, P1's p orbital along the axis of Vzz holds 1.27 electrons, and the two across it 1.26 each on average; P2's p orbital along the axis of Vzz holds 1.25 electrons, and the two across it 1.25 each on average. These counts move charge from anions to cations, so they compare only between sites with like neighbours, and to about 0.03 electron. In our tests an imbalance of under 0.2 electron followed the gradient poorly.", "At Y, a coarser mesh of k-points may change the gradient by up to a quarter, or by 0.04 × 10²¹ V/m² where it is small.", "The remaining notes are on the crystal's structure and ground state.", "The ground state's moments on uranium are the spins alone, without the orbital moments that spin–orbit coupling brings. The real moments on uranium, and their order, may be quite different, and in many such metals they vanish."]}, "run_times": {"this_property": ["r²SCAN single point with electric field gradients, 2 runs (8 atoms, spin-polarised): 2.0 min (960 k-points) and 4.8 min (2,200 k-points) on 16 vCPUs (Intel Xeon).", "r²SCAN single point (8 atoms, 528 k-points, spin-polarised): 1.7 min on 16 vCPUs (Intel Xeon).", "Together these used 2.3 vCPU-hours."]}}